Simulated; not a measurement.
{"formula": "CsOsOBr4", "space_group": "C2/m", "property": "relaxed structure and formation energy", "method": {"name": "r²SCAN+rVV10", "program": "dft"}, "notes": ["A learned potential took the relaxation's first steps, and DFT finished it. No distortion of lower symmetry was looked for, except any that an order of spins or orbitals brings, so the crystal may be unstable against one.", "The hull is built from a list of measured and predicted phases of these elements, in the same method. Most of those were relaxed by a learned potential and then loosely by DFT, which in a few left the potential's cell as it was.", "In our tests the cohesive energies of 22 transition metals missed by 0.4 eV per atom on average, and a compound carries its elements' errors in proportion.", "A label such as Br1 counts that element's sites, in the structure's order.", "The formation energy is relative to bcc Cs, hcp Os, O₂ molecules and solid Br₂.", "Our list of phases has no other structure of this formula, so none was compared.", "Its gap is called direct or indirect in the zone of the magnetic cell, which is twice as large as the crystal's primitive cell and folds its bands.", "Without a U, the gap in r²SCAN+rVV10 of a compound with moments on an open d shell can be several times too narrow.", "The calculation leaves out spin–orbit coupling, which is strong on Os, and can change or remove the moments, and with them the order and any gap.", "r²SCAN+rVV10 can choose the wrong magnetic order, or give one to a crystal that really has none."], "values": {"formation_energy_eV_per_atom": -0.926, "energy_above_hull_meV_per_atom": 53, "cohesive_energy_eV_per_atom": 3.52, "band_gap_eV": 0.09, "gap_is_direct": false, "least_direct_gap_eV": 0.23, "density_g_per_cm3": 5.71, "volume_Å3_per_atom": 27.37, "magnetic_order": "antiferromagnetic", "kind_of_order_is_decided_in_this_method": true, "net_moment_μB_per_formula_unit": 0.0, "dimensions_of_bonding": 3, "is_polar": false, "nearest_neighbours_Å": {"Os–O": 1.88, "Os–Br": 2.48, "Cs–Br": 3.5}, "neighbours": {"Cs": "10 Br (4 at 3.50, 4 at 3.65 and 2 at 4.18 Å) and 2 Cs at 3.77 Å", "Os": "2 O at 1.88 Å (180° apart) and 4 Br (2 at 2.48 and 2 at 2.52 Å) [OsO₂Br₄ octahedron]", "O": "2 Os at 1.88 Å (180° apart)", "Br1": "1 Os at 2.52 Å and 3 Cs (2 at 3.65 and 1 at 4.18 Å)", "Br2": "1 Os at 2.48 Å and 2 Cs at 3.50 Å"}, "shortest_distances_of_other_pairs_Å": {"Os–Os": 3.77, "Cs–O": 4.22}, "lowest_mixture_of_other_formulas": [{"formula": "Cs2OsBr6", "space_group": "I4/mmm", "share_of_atoms": 0.551, "formation_energy_eV_per_atom": -1.138, "structure_is_by_analogy": true}, {"formula": "OsOBr3", "space_group": "P4_2/mnm", "share_of_atoms": 0.204, "formation_energy_eV_per_atom": -0.49, "structure_is_by_analogy": true}, {"formula": "Os2O5", "space_group": "C2/c", "share_of_atoms": 0.143, "formation_energy_eV_per_atom": -1.124, "structure_is_from": "OQMD"}, {"formula": "CsBr4", "space_group": "P2_1/c", "share_of_atoms": 0.102, "formation_energy_eV_per_atom": -0.894, "structure_is_by_analogy": true}], "energy_above_that_mixture_meV_per_atom": 53}, "structure": {"cell": {"a": 12.886, "b": 3.769, "c": 8.432, "beta": 110.66}, "sites": [["Cs", "2a", 0, 0, 0], ["Os", "2d", 0, 0.5, 0.5], ["O", "2c", 0, 0, 0.5], ["Br", "4i", 0.346, 0, 0.2145], ["Br", "4i", 0.3593, 0, 0.6379]], "relaxed_in": "r²SCAN+rVV10", "before_relaxation": {"source": "a calculated one from the Open Quantum Materials Database", "space_group": "C2/m", "cell": {"a": 14.223, "b": 3.744, "c": 8.596, "beta": 111.22}, "sites": [["Cs", "2a", 0, 0, 0], ["Os", "2d", 0, 0.5, 0.5], ["O", "2c", 0, 0, 0.5], ["Br", "4i", 0.3609, 0, 0.2142], ["Br", "4i", 0.3661, 0, 0.6265]]}}, "notes_on_the_results": {"notes": ["Through its 2 O and 4 Br, Os shares corners with 2 Os (Os–O–Os 180°). That count leaves out Cs.", "The crystal's strongest bonds, judged by their lengths, formed layers before its relaxation, and now form a three-dimensional network. A bond that joins them, Cs–Br, has shortened from 4.79 to 4.18 Å.", "Its bands and formation energy have no values with spin–orbit coupling, since the run with it ended with other moments than the run without, which may or may not be the coupling's doing. In r²SCAN+rVV10 their gaps are none with it and 0.09 eV without it, on their own k-mesh."], "on_the_method": {"known_error": "On compounds with a large volume per atom in our tests, it missed measured formation enthalpies by 0.06 eV per atom and volumes by 1.7% on average. Its competing phases and elements may have used any of our builds. Put on one zero, their energies agreed within 0.13 meV per atom in nine of ten, but about one magnetic run in fifty ended in another state."}}, "run_times": {"relaxation_and_ground_state": ["The learned potential PET-MAD, first guess at the structure, which DFT may not use (7 atoms): 13 s on 4 vCPUs (Intel Xeon).", "r²SCAN+rVV10 single point, 4 runs (7 atoms): from 10 s (144 k-points, light settings) to 28 s (120 k-points, spin-polarised, light settings) on 4 vCPUs (Intel Xeon), summing to 79 s.", "r²SCAN+rVV10 single point, 25 runs (spin-polarised, light settings): from 5 s (14 atoms, 60 k-points) to 40 s (28 atoms, 48 k-points) on 16 vCPUs, summing to 6.2 min.", "r²SCAN+rVV10 relaxation, 10 runs (spin-polarised): from 20 s (7 atoms, 225 k-points, 7 steps) to 90 s (14 atoms, 280 k-points, 3 steps) on 16 vCPUs, summing to 8.9 min.", "r²SCAN+rVV10 single point with band energies, 3 runs (14 atoms, spin-polarised): from 18 s (36 k-points, bands at 11 k-points) to 1.9 min (280 k-points, bands at 203 k-points) on 16 vCPUs (Intel Xeon), summing to 3.0 min.", "r²SCAN+rVV10+SOC single point with band energies, 2 runs (14 atoms, 36 k-points, bands at 11 k-points): 68 s each on 16 vCPUs (Intel Xeon).", "r²SCAN+rVV10+SOC single point with band energies (14 atoms, 36 k-points, bands at 11 k-points): 11 min on 16 vCPUs (Intel Xeon).", "Together these used 8.3 vCPU-hours."]}}